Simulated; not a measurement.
{"formula": "YMg2Ni", "space_group": "Cmcm", "property": "plasma frequency and Fermi velocity", "method": {"name": "r²SCAN", "program": "The DFT code and BoltzTraP2 26.3.1", "known_error": "In our tests on 28 metals, its plasma frequencies missed the measured ones by 13% in the median and were mostly too high, most of all in the magnets Fe and FeSn, at 1.7 and 2.6 times the measured."}, "notes": ["BoltzTraP2 interpolated the bands from 1454 irreducible k-points. The sums over the Fermi surface are at 300 K, without spin–orbit coupling. The plasma frequency is Drude's, unscreened. All electrons are taken to have one mean free path λ, which isn't calculated. Correlations that make electrons heavier are left out."], "structure": {"cell": {"a": 4.048, "b": 9.921, "c": 8.233}, "sites": [["Y", "4c", 0, 0.0607, 0.25], ["Mg", "8f", 0, 0.3477, 0.056], ["Ni", "4c", 0, 0.764, 0.25]], "relaxed_in": "r²SCAN", "starting_structure": "a calculated one from the Open Quantum Materials Database"}, "values": {"plasma_frequency_eV": 3.42, "rms_fermi_velocity_1e5_m_per_s": 3.93, "resistivity_times_mean_free_path_1e-16_ohm_m2": 18.4, "lowest_plasma_frequency_eV": 2.66, "highest_plasma_frequency_eV": 4.2, "resistivity_times_mean_free_path_along_best_axis_1e-16_ohm_m2": 13.0, "resistivity_times_mean_free_path_along_worst_axis_1e-16_ohm_m2": 26.2}, "ground_state": {"method": "r²SCAN", "program": "dft", "energy_above_hull_meV_per_atom": 8, "magnetic_order": "none"}, "notes_on_the_results": {"notes": ["The plasma frequency is 4.20 eV along a, 3.21 along c and 2.66 along b, with a root mean square of 3.42. On their own k-mesh, these sums have 0.60 states per eV and atom at the Fermi level.", "The resistivity times λ is 13.0 × 10⁻¹⁶ Ω m² along a, 21.0 along c and 26.2 along b, with a harmonic mean of 18.4."]}, "run_times": {"this_property": ["r²SCAN single point with band energies (8 atoms, 320 k-points, bands at 90 k-points): 17 s on 4 vCPUs (AMD EPYC).", "r²SCAN single point with band energies, 6 runs (8 atoms, 320 k-points): from 12 s (bands at 220 k-points) to 29 s (bands at 1,454 k-points) on 16 vCPUs (AMD EPYC), summing to 94 s.", "BoltzTraP2, band interpolation and Boltzmann transport, 4 runs (8 atoms, 6 bands): from 4 s (90 irreducible k-points) to 13 s (1,454 irreducible k-points) on 4 vCPUs (AMD EPYC), summing to 28 s.", "Together these used 28 vCPU-minutes."]}}